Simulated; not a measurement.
{"formula": "Sr2ZnNbO6", "space_group": "C2/m", "property": "band gap", "method": {"name": "HSE06, without phonons or spin–orbit coupling", "program": "dft", "known_error": "In our tests HSE06 and r²SCAN disagreed on which magnets are half-metals, as on Co₂MnSi and Co₂FeSi, and we have no test of one spin's gap against measurement."}, "notes": ["HSE06 exaggerates a metal's splitting of the spins, and can make a half-metal of one that really has no such gap, or no moments.", "The calculation keeps the crystal's symmetry, so it could miss a gap that needs orbitals or charges to order, or atoms to pair.", "The remaining notes are on the crystal's structure and ground state.", "Without a U, r²SCAN can turn an insulating oxide or halide with moments into a metal.", "r²SCAN can give a metal moments that are too large, or that the real one lacks, and can choose the wrong order."], "structure": {"cell": {"a": 9.73, "b": 5.605, "c": 5.65, "beta": 125.48}, "sites": [["Sr", "4i", 0.2507, 0, 0.7532], ["Zn", "2a", 0, 0, 0], ["Nb", "2d", 0, 0.5, 0.5], ["O", "4i", 0.2536, 0, 0.3037], ["O", "8j", 0.0261, 0.2529, 0.7721]], "relaxed_in": "r²SCAN", "starting_structure": "a calculated one from the Open Quantum Materials Database"}, "values": {"band_gap_eV": 0.0, "gap_of_one_spin_eV": 5.44, "sizes_of_the_largest_moments_within_atomic_spheres_μB": {"O": 0.16, "Zn": 0.13}}, "ground_state": {"method": "r²SCAN", "program": "dft", "energy_above_hull_meV_per_atom": 69, "band_gap_eV": 0.0, "magnetic_order": "ferromagnetic", "kind_of_order_is_decided_in_this_method": false}, "notes_on_the_results": {"notes": ["It is a half-metal in HSE06: the majority spin has a gap of 5.44 eV, with the Fermi level about 0.5 eV above the gap's lower edge.", "In r²SCAN it is a half-metal too."]}, "run_times": {"this_property": ["HSE06 single point with band energies (10 atoms, 5×5×5 k-mesh, bands at 13 k-points, spin-polarised): 64 s on 16 vCPUs (AMD EPYC).", "PBEsol+U single point (10 atoms, 3×3×3 k-mesh, spin-polarised): 6 s on 4 vCPUs (AMD EPYC).", "HSE06 single point (10 atoms, 5×5×5 k-mesh, spin-polarised): 60 s on 16 vCPUs (AMD EPYC).", "Together these used 33 vCPU-minutes."]}}